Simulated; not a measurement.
{"formula": "Ti3VIr2", "space_group": "P-3m1", "property": "magnetic moments under pressure", "method": {"name": "r²SCAN, from cells of slightly less and more volume with the shape and atoms relaxed, at 0 K", "program": "dft", "known_error": "In our tests of r²SCAN on three strongly magnetic metals, the net moment's fall with pressure was within 12% of the measured one in two of them, but three times too small in YFe₂, and in 29 crystals whose d ln m/d ln V was 1 or more, another meta-GGA found no magnetic order in half, and typically differed by a factor of two in the rest."}, "notes": ["The values leave out spin–orbit coupling.", "The remaining notes are on the crystal's structure and ground state.", "r²SCAN can give a metal moments that are too large, or that the real one lacks, and can choose the wrong order."], "values": {"log_moment_slope_with_log_volume": 3.02, "hydrostatic_bulk_modulus_GPa": 208}, "structure": {"cell": {"a": 4.384, "c": 5.315}, "sites": [["Ti", "1a", 0, 0, 0], ["Ti", "2d", "1/3", "2/3", 0.3365], ["V", "1b", 0, 0, 0.5], ["Ir", "2d", "1/3", "2/3", 0.8302]], "relaxed_in": "r²SCAN", "starting_structure": "a guess, made by putting other elements into another crystal's structure, and relaxing or resizing it with learned potentials"}, "ground_state": {"method": "r²SCAN", "program": "dft", "energy_above_hull_meV_per_atom": 0, "magnetic_order": "ferromagnetic"}, "notes_on_the_results": {"notes": ["With 2% less and more volume (steps of 0.02 in ln V), and the shape and atoms relaxed, in the same magnetic order, the pressure changes by +4.34 and −3.96 GPa, which is a bulk modulus of 208 GPa. Each 1% of volume changes a by 0.34% and c by 0.31%.", "The integral of the spin density's size, which is 0.37 μB per atom, changes by −5.94% when squeezed and by +6.15% when stretched, so d ln m/d ln V is 3.02. The net moment changes by −0.016 and +0.018 μB per formula unit."]}, "run_times": {"this_property": ["r²SCAN relaxation in a fixed cell, 5 runs (6 atoms, 1,152 k-points, spin-polarised): from 14 s to 16 s (both of those: 2 steps) on 16 vCPUs (AMD EPYC), summing to 77 s."]}}